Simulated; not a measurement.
{"material": "monolayer HfSe₂ on PtTe₂", "family": "contacts to monolayer semiconductors", "design": {"channel": "HfSe2", "contact": "PtTe2", "face": null}, "system": "monolayer HfSe₂ on PtTe₂", "channel": "HfSe₂", "contact": "PtTe₂", "contact_structure": "1T", "contact_face": "(0001)", "method": "One unstrained sheet on a slab of the contact, relaxed in r²SCAN+rVV10 by our DFT code, with 0.1 eV of Gaussian smearing, from a structure that the learned potential PET-MAD had chosen and relaxed. The free sheet's HSE06 band edges, with spin–orbit shifts from r²SCAN in VASP, are placed by the electrostatic potential at the sheet's innermost atoms. The values are the cells' weighted mean.", "check_against_measurements": {"summary": "Against published spectra of 18 monolayers on clean conductors (such as those of Bruix et al.), hole barriers were 0.20 eV off (root mean square, and 0.64 at worst), and the change from one channel to another 0.13 eV off, while three monolayer transistors' electron barriers (Xing et al. and Liu et al.) were 0.16 to 0.63 eV under the calculated ones. The change from one contact to another is much less sure: in those spectra it was 0.23 eV off, no better than predicting no change (0.20), and in devices, mostly of thicker flakes that were calculated as one sheet, it was 0.34 eV off against 0.42, a gain that rests on one laboratory's series, with only 5 of 14 large calculated changes measured at half their size or more. One more measured contact gave no result, as its relaxation didn't settle. A later comparison, with one spectrum each of MoSSe, WSSe, PtTe₂, phosphorene, arsenene and PbI₂ (such as that of Sakano et al.), was worse: their hole barriers were 0.38 eV off (0.73 for phosphorene), and a change of channel 0.41 eV, against 0.73 for predicting none. Beyond those, only the dichalcogenides of Mo and W, PtSe₂, InSe and GaSe were compared. The other properties, the metallic compounds and most of the other contacts weren't.", "properties": {"electron barrier": {"bar": "missed, with an error of 0.23 eV in a change of contact in spectra, against 0.20 for predicting no change, though it met the bar in devices and, over all the spectra, for a change of channel", "least_change_taken_as_resolved": "0.45 eV"}, "hole barrier": {"bar": "missed, with an error of 0.23 eV in a change of contact in spectra, against 0.20 for predicting no change, though it met the bar in devices and, over all the spectra, for a change of channel", "least_change_taken_as_resolved": "0.45 eV"}}, "failed": {"a barrier's change between two contacts, against spectra": "an error in a change of 0.23 eV, against a bar of 0.40 and 0.20 for predicting no change, though it beat that against devices"}}, "limits": "This is an ideal, clean and static contact to an undoped sheet, unlike a metal that is evaporated straight onto one. The free sheet's edges are moved rigidly, which leaves out the contact's screening of the gap and the mixing of their states. Barriers read from transistors can be far lower. Only pure Fe, Co and Ni have spin, and no charge density wave is looked for, though a contact's free top layer can relax into one. The sheet can shift one thin slab's work function by up to about 0.3 eV.", "definitions": "The electron barrier is the sheet's conduction edge less the Fermi level, and the hole barrier the Fermi level less its valence edge. The spacing is between the two facing planes of atoms. The work of separation parts the two without letting either relax.", "free_sheet": {"structure": "1T", "lattice_A": [3.754, 3.754], "ionisation_energy_eV": 5.908, "electron_affinity_eV": 4.772}, "values": {"electron_barrier_eV": 0.227, "hole_barrier_eV": 0.909, "work_function_of_slab_underside_eV": 4.414, "vacuum_level_change_on_adding_sheet_eV": 0.567, "rigid_work_of_separation_J_per_m2": 0.265, "spacing_between_outer_planes_A": 3.457}, "cells": [{"contact_thickness": "2 layers", "contact_strains": [-0.0331, -0.0331], "area_A2": 158.7, "weight": 0.48, "values": {"electron_barrier_eV": 0.226, "hole_barrier_eV": 0.91, "work_function_of_slab_underside_eV": 4.374, "vacuum_level_change_on_adding_sheet_eV": 0.608, "rigid_work_of_separation_J_per_m2": 0.267, "spacing_between_outer_planes_A": 3.502}, "largest_force_eV_per_A": 0.008, "structure_from_learned_potential": {"cell_A": [[-9.386, -9.754, 0.0], [3.754, -13.006, 0.0], [0.0, 0.0, 29.413]], "symbols": ["Hf", "Se", "Se", "Hf", "Se", "Se", "Hf", "Se", "Se", "Hf", "Se", "Se", "Hf", "Se", "Se", "Hf", "Se", "Se", "Hf", "Se", "Se", "Hf", "Se", "Se", "Hf", "Se", "Se", "Hf", "Se", "Se", "Hf", "Se", "Se", "Hf", "Se", "Se", "Hf", "Se", "Se", "Te", "Te", "Te", "Te", "Te", "Te", "Te", "Te", "Te", "Te", "Te", "Te", "Pt", "Pt", "Pt", "Pt", "Pt", "Pt", "Pt", "Pt", "Pt", "Pt", "Pt", "Pt", "Te", "Te", "Te", "Te", "Te", "Te", "Te", "Te", "Te", "Te", "Te", "Te", "Te", "Te", "Te", "Te", "Te", "Te", "Te", "Te", "Te", "Te", "Te", "Te", "Pt", "Pt", "Pt", "Pt", "Pt", "Pt", "Pt", "Pt", "Pt", "Pt", "Pt", "Pt", "Te", "Te", "Te", "Te", "Te", "Te", "Te", "Te", "Te", "Te", "Te", "Te"], "positions_A": [[-8.737, -29.249, 20.829], [-8.712, -27.081, 22.384], [-6.864, -28.166, 19.25], [-10.607, -25.997, 20.865], [-10.601, -23.804, 22.382], [-8.742, -24.927, 19.27], [-12.481, -22.736, 20.826], [-12.483, -20.556, 22.356], [-10.604, -21.664, 19.242], [-6.854, -25.997, 20.812], [-6.857, -23.823, 22.36], [-4.98, -24.904, 19.238], [-8.731, -22.744, 20.812], [-8.746, -20.567, 22.355], [-6.862, -21.642, 19.248], [-10.613, -19.486, 20.795], [-10.603, -17.326, 22.356], [-8.728, -18.389, 19.241], [-4.989, -22.738, 20.81], [-5.002, -20.579, 22.381], [-3.117, -21.638, 19.268], [-6.864, -19.481, 20.826], [-6.873, -17.313, 22.38], [-4.974, -18.384, 19.302], [-8.732, -16.229, 20.811], [-8.728, -14.062, 22.359], [-6.836, -15.144, 19.265], [-3.112, -19.489, 20.864], [-3.104, -17.315, 22.413], [-1.242, -18.407, 19.305], [-4.978, -16.227, 20.861], [-4.98, -14.04, 22.38], [-3.088, -15.163, 19.302], [-6.854, -12.978, 20.81], [-6.863, -10.81, 22.359], [-4.968, -11.899, 19.249], [-4.988, -9.733, 20.814], [-4.973, -7.576, 22.383], [-3.117, -8.647, 19.244], [0.022, -0.001, 15.797], [-4.692, -4.854, 15.769], [-0.939, -3.772, 15.798], [-5.618, -8.664, 15.795], [-1.871, -7.566, 15.827], [1.875, -6.511, 15.798], [-6.581, -12.471, 15.799], [-2.83, -11.38, 15.829], [0.953, -10.304, 15.829], [-3.771, -15.182, 15.771], [-0.006, -14.077, 15.799], [-4.673, -18.974, 15.769], [0.628, -2.163, 14.323], [-4.058, -7.036, 14.336], [-0.318, -5.953, 14.345], [-5.004, -10.841, 14.345], [-1.25, -9.75, 14.38], [2.503, -8.675, 14.338], [-5.958, -14.635, 14.322], [-2.196, -13.539, 14.341], [1.572, -12.456, 14.347], [-3.128, -17.336, 14.301], [0.627, -16.236, 14.323], [-4.051, -21.137, 14.319], [-7.185, -10.301, 12.886], [-2.501, -5.405, 12.896], [1.238, -4.334, 12.887], [-3.431, -9.214, 12.922], [0.302, -8.13, 12.923], [-5.334, -16.802, 12.882], [-4.388, -13.003, 12.898], [-0.627, -11.906, 12.925], [-6.253, -20.594, 12.897], [-1.565, -15.694, 12.884], [2.193, -14.612, 12.888], [-2.49, -19.51, 12.88], [0.0, 0.0, 9.909], [-4.693, -4.877, 9.909], [-0.939, -3.793, 9.909], [-5.632, -8.671, 9.909], [-1.877, -7.587, 9.909], [1.877, -6.503, 9.909], [-6.57, -12.464, 9.909], [-2.816, -11.38, 9.909], [0.939, -10.296, 9.909], [-3.754, -15.174, 9.909], [0.0, -14.09, 9.909], [-4.693, -18.967, 9.909], [0.626, -2.168, 8.464], [-4.067, -7.045, 8.464], [-0.313, -5.961, 8.464], [-5.006, -10.838, 8.464], [-1.252, -9.754, 8.464], [2.503, -8.671, 8.464], [-5.945, -14.632, 8.464], [-2.19, -13.548, 8.464], [1.564, -12.464, 8.464], [-3.129, -17.341, 8.464], [0.626, -16.257, 8.464], [-4.067, -21.134, 8.464], [-7.196, -10.296, 7.0], [-2.503, -5.419, 7.0], [1.252, -4.335, 7.0], [-3.442, -9.212, 7.0], [0.313, -8.129, 7.0], [-5.319, -16.799, 7.0], [-4.38, -13.006, 7.0], [-0.626, -11.922, 7.0], [-6.257, -20.593, 7.0], [-1.564, -15.715, 7.0], [2.19, -14.632, 7.0], [-2.503, -19.509, 7.0]]}, "structure_after_dft": {"cell_A": [[-9.386, -9.754, 0.0], [3.754, -13.006, 0.0], [0.0, 0.0, 29.413]], "symbols": ["Hf", "Se", "Se", "Hf", "Se", "Se", "Hf", "Se", "Se", "Hf", "Se", "Se", "Hf", "Se", "Se", "Hf", "Se", "Se", "Hf", "Se", "Se", "Hf", "Se", "Se", "Hf", "Se", "Se", "Hf", "Se", "Se", "Hf", "Se", "Se", "Hf", "Se", "Se", "Hf", "Se", "Se", "Te", "Te", "Te", "Te", "Te", "Te", "Te", "Te", "Te", "Te", "Te", "Te", "Pt", "Pt", "Pt", "Pt", "Pt", "Pt", "Pt", "Pt", "Pt", "Pt", "Pt", "Pt", "Te", "Te", "Te", "Te", "Te", "Te", "Te", "Te", "Te", "Te", "Te", "Te", "Te", "Te", "Te", "Te", "Te", "Te", "Te", "Te", "Te", "Te", "Te", "Te", "Pt", "Pt", "Pt", "Pt", "Pt", "Pt", "Pt", "Pt", "Pt", "Pt", "Pt", "Pt", "Te", "Te", "Te", "Te", "Te", "Te", "Te", "Te", "Te", "Te", "Te", "Te"], "positions_A": [[-8.734, -29.245, 20.734], [-8.711, -27.084, 22.299], [-6.863, -28.164, 19.153], [-10.605, -25.991, 20.777], [-10.6, -23.801, 22.296], [-8.742, -24.926, 19.175], [-12.482, -22.731, 20.73], [-12.48, -20.557, 22.267], [-10.605, -21.663, 19.141], [-6.852, -25.991, 20.72], [-6.858, -23.823, 22.273], [-4.98, -24.903, 19.144], [-8.731, -22.737, 20.715], [-8.747, -20.566, 22.266], [-6.861, -21.642, 19.152], [-10.611, -19.483, 20.691], [-10.604, -17.329, 22.267], [-8.726, -18.389, 19.141], [-4.986, -22.736, 20.72], [-5.003, -20.58, 22.298], [-3.119, -21.631, 19.176], [-6.862, -19.479, 20.73], [-6.876, -17.314, 22.295], [-4.973, -18.381, 19.211], [-8.733, -16.228, 20.715], [-8.729, -14.064, 22.273], [-6.832, -15.144, 19.173], [-3.109, -19.486, 20.778], [-3.102, -17.315, 22.333], [-1.244, -18.404, 19.213], [-4.978, -16.224, 20.776], [-4.979, -14.038, 22.296], [-3.088, -15.162, 19.21], [-6.855, -12.975, 20.718], [-6.861, -10.811, 22.273], [-4.97, -11.896, 19.151], [-4.984, -9.731, 20.717], [-4.971, -7.58, 22.298], [-3.117, -8.644, 19.144], [0.018, -0.008, 15.664], [-4.688, -4.856, 15.644], [-0.938, -3.774, 15.662], [-5.621, -8.669, 15.664], [-1.87, -7.568, 15.688], [1.874, -6.508, 15.666], [-6.583, -12.472, 15.663], [-2.831, -11.382, 15.69], [0.95, -10.308, 15.691], [-3.774, -15.18, 15.645], [-0.004, -14.082, 15.666], [-4.676, -18.98, 15.646], [0.627, -2.166, 14.192], [-4.058, -7.04, 14.213], [-0.315, -5.956, 14.214], [-5.006, -10.842, 14.214], [-1.25, -9.753, 14.247], [2.503, -8.678, 14.216], [-5.956, -14.636, 14.195], [-2.196, -13.542, 14.215], [1.57, -12.461, 14.217], [-3.128, -17.34, 14.186], [0.628, -16.243, 14.194], [-4.055, -21.142, 14.195], [-7.186, -10.303, 12.793], [-2.499, -5.412, 12.805], [1.242, -4.337, 12.793], [-3.431, -9.215, 12.828], [0.307, -8.133, 12.829], [-5.329, -16.806, 12.798], [-4.386, -13.006, 12.806], [-0.626, -11.912, 12.83], [-6.253, -20.597, 12.808], [-1.565, -15.701, 12.797], [2.194, -14.619, 12.794], [-2.49, -19.513, 12.797], [0.0, 0.0, 10.092], [-4.693, -4.877, 10.092], [-0.939, -3.793, 10.092], [-5.632, -8.671, 10.092], [-1.877, -7.587, 10.092], [1.877, -6.503, 10.092], [-6.57, -12.464, 10.092], [-2.816, -11.38, 10.092], [0.939, -10.296, 10.092], [-3.754, -15.174, 10.092], [0.0, -14.09, 10.092], [-4.693, -18.967, 10.092], [0.626, -2.168, 8.688], [-4.067, -7.045, 8.688], [-0.313, -5.961, 8.688], [-5.006, -10.838, 8.688], [-1.252, -9.754, 8.688], [2.503, -8.671, 8.688], [-5.945, -14.632, 8.688], [-2.19, -13.548, 8.688], [1.564, -12.464, 8.688], [-3.129, -17.341, 8.688], [0.626, -16.257, 8.688], [-4.067, -21.134, 8.688], [-7.196, -10.296, 7.23], [-2.503, -5.419, 7.23], [1.252, -4.335, 7.23], [-3.442, -9.212, 7.23], [0.313, -8.129, 7.23], [-5.319, -16.799, 7.23], [-4.38, -13.006, 7.23], [-0.626, -11.922, 7.23], [-6.257, -20.593, 7.23], [-1.564, -15.715, 7.23], [2.19, -14.632, 7.23], [-2.503, -19.509, 7.23]]}}, {"contact_thickness": "2 layers", "contact_strains": [0.0306, 0.0306], "area_A2": 195.32, "weight": 0.52, "values": {"electron_barrier_eV": 0.227, "hole_barrier_eV": 0.909, "work_function_of_slab_underside_eV": 4.452, "vacuum_level_change_on_adding_sheet_eV": 0.53, "rigid_work_of_separation_J_per_m2": 0.264, "spacing_between_outer_planes_A": 3.416}, "largest_force_eV_per_A": 0.009, "structure_from_learned_potential": {"cell_A": [[15.018, 0.0, 0.0], [-7.509, 13.006, 0.0], [0.0, 0.0, 28.497]], "symbols": ["Hf", "Se", "Se", "Hf", "Se", "Se", "Hf", "Se", "Se", "Hf", "Se", "Se", "Hf", "Se", "Se", "Hf", "Se", "Se", "Hf", "Se", "Se", "Hf", "Se", "Se", "Hf", "Se", "Se", "Hf", "Se", "Se", "Hf", "Se", "Se", "Hf", "Se", "Se", "Hf", "Se", "Se", "Hf", "Se", "Se", "Hf", "Se", "Se", "Hf", "Se", "Se", "Te", "Te", "Te", "Te", "Te", "Te", "Te", "Te", "Te", "Te", "Te", "Te", "Te", "Pt", "Pt", "Pt", "Pt", "Pt", "Pt", "Pt", "Pt", "Pt", "Pt", "Pt", "Pt", "Pt", "Te", "Te", "Te", "Te", "Te", "Te", "Te", "Te", "Te", "Te", "Te", "Te", "Te", "Te", "Te", "Te", "Te", "Te", "Te", "Te", "Te", "Te", "Te", "Te", "Te", "Te", "Pt", "Pt", "Pt", "Pt", "Pt", "Pt", "Pt", "Pt", "Pt", "Pt", "Pt", "Pt", "Pt", "Te", "Te", "Te", "Te", "Te", "Te", "Te", "Te", "Te", "Te", "Te", "Te", "Te"], "positions_A": [[1.341, 5.515, 19.922], [1.325, 7.712, 21.432], [3.198, 6.593, 18.324], [-0.546, 8.774, 19.862], [-0.559, 10.945, 21.409], [1.329, 9.867, 18.293], [-2.44, 12.017, 19.862], [-2.415, 14.175, 21.434], [-0.563, 13.119, 18.294], [-4.312, 15.258, 19.922], [-4.284, 17.445, 21.456], [-2.449, 16.344, 18.324], [5.082, 5.515, 19.877], [5.068, 7.689, 21.426], [6.955, 6.611, 18.306], [3.199, 8.776, 19.874], [3.166, 10.938, 21.439], [5.068, 9.887, 18.331], [1.312, 12.036, 19.868], [1.299, 14.193, 21.439], [3.208, 13.144, 18.353], [-0.56, 15.281, 19.875], [-0.552, 17.449, 21.427], [1.338, 16.374, 18.331], [8.833, 5.535, 19.884], [8.828, 7.702, 21.43], [10.734, 6.603, 18.331], [6.939, 8.772, 19.883], [6.938, 10.925, 21.464], [8.815, 9.868, 18.332], [5.057, 12.034, 19.934], [5.051, 14.197, 21.497], [6.936, 13.126, 18.4], [3.192, 15.297, 19.931], [3.189, 17.475, 21.463], [5.098, 16.364, 18.4], [12.601, 5.53, 19.929], [12.596, 7.723, 21.437], [14.485, 6.582, 18.344], [10.706, 8.771, 19.878], [10.724, 10.934, 21.437], [12.583, 9.85, 18.292], [8.814, 12.011, 19.928], [8.846, 14.177, 21.493], [10.673, 13.101, 18.343], [6.952, 15.275, 19.977], [6.968, 17.47, 21.492], [8.82, 16.338, 18.393], [0.022, -0.002, 14.941], [4.065, 1.028, 14.971], [1.152, 4.021, 14.943], [-1.761, 7.003, 14.971], [-4.618, 10.01, 14.974], [8.096, 1.997, 14.968], [5.207, 5.017, 14.959], [2.314, 7.998, 14.972], [-0.571, 11.002, 15.0], [12.12, 2.985, 14.938], [9.228, 5.992, 14.956], [6.373, 8.989, 14.958], [3.488, 11.975, 14.966], [1.745, 1.678, 13.645], [5.787, 2.675, 13.647], [2.89, 5.677, 13.64], [-0.005, 8.671, 13.674], [-2.878, 11.68, 13.676], [9.815, 3.661, 13.636], [6.935, 6.668, 13.629], [4.052, 9.658, 13.647], [1.163, 12.661, 13.671], [-1.166, 4.672, 13.644], [-4.051, 7.672, 13.651], [8.099, 10.669, 13.641], [12.715, 0.654, 13.64], [-0.575, 2.337, 12.351], [3.478, 3.347, 12.349], [0.568, 6.346, 12.36], [-2.314, 9.348, 12.376], [-5.181, 12.346, 12.362], [7.511, 4.337, 12.337], [4.624, 7.334, 12.339], [1.731, 10.326, 12.373], [6.366, 0.334, 12.373], [11.539, 5.342, 12.349], [8.665, 8.339, 12.341], [5.784, 11.324, 12.347], [10.396, 1.318, 12.356], [0.0, 0.0, 9.625], [4.043, 1.0, 9.625], [1.155, 4.002, 9.625], [-1.733, 7.003, 9.625], [-4.621, 10.004, 9.625], [8.086, 2.001, 9.625], [5.198, 5.002, 9.625], [2.31, 8.004, 9.625], [-0.578, 11.005, 9.625], [12.13, 3.001, 9.625], [9.242, 6.003, 9.625], [6.354, 9.004, 9.625], [3.466, 12.005, 9.625], [1.733, 1.667, 8.319], [5.776, 2.668, 8.319], [2.888, 5.669, 8.319], [0.0, 8.671, 8.319], [-2.888, 11.672, 8.319], [9.819, 3.668, 8.319], [6.931, 6.67, 8.319], [4.043, 9.671, 8.319], [1.155, 12.672, 8.319], [-1.155, 4.669, 8.319], [-4.043, 7.67, 8.319], [8.086, 10.672, 8.319], [12.707, 0.667, 8.319], [-0.578, 2.334, 7.0], [3.466, 3.335, 7.0], [0.578, 6.336, 7.0], [-2.31, 9.338, 7.0], [-5.198, 12.339, 7.0], [7.509, 4.335, 7.0], [4.621, 7.337, 7.0], [1.733, 10.338, 7.0], [6.354, 0.334, 7.0], [11.552, 5.336, 7.0], [8.664, 8.337, 7.0], [5.776, 11.338, 7.0], [10.397, 1.334, 7.0]]}, "structure_after_dft": {"cell_A": [[15.018, 0.0, 0.0], [-7.509, 13.006, 0.0], [0.0, 0.0, 28.497]], "symbols": ["Hf", "Se", "Se", "Hf", "Se", "Se", "Hf", "Se", "Se", "Hf", "Se", "Se", "Hf", "Se", "Se", "Hf", "Se", "Se", "Hf", "Se", "Se", "Hf", "Se", "Se", "Hf", "Se", "Se", "Hf", "Se", "Se", "Hf", "Se", "Se", "Hf", "Se", "Se", "Hf", "Se", "Se", "Hf", "Se", "Se", "Hf", "Se", "Se", "Hf", "Se", "Se", "Te", "Te", "Te", "Te", "Te", "Te", "Te", "Te", "Te", "Te", "Te", "Te", "Te", "Pt", "Pt", "Pt", "Pt", "Pt", "Pt", "Pt", "Pt", "Pt", "Pt", "Pt", "Pt", "Pt", "Te", "Te", "Te", "Te", "Te", "Te", "Te", "Te", "Te", "Te", "Te", "Te", "Te", "Te", "Te", "Te", "Te", "Te", "Te", "Te", "Te", "Te", "Te", "Te", "Te", "Te", "Pt", "Pt", "Pt", "Pt", "Pt", "Pt", "Pt", "Pt", "Pt", "Pt", "Pt", "Pt", "Pt", "Te", "Te", "Te", "Te", "Te", "Te", "Te", "Te", "Te", "Te", "Te", "Te", "Te"], "positions_A": [[1.336, 5.523, 19.881], [1.324, 7.721, 21.382], [3.19, 6.589, 18.267], [-0.546, 8.781, 19.795], [-0.556, 10.947, 21.35], [1.331, 9.87, 18.226], [-2.433, 12.026, 19.794], [-2.405, 14.174, 21.382], [-0.557, 13.122, 18.227], [-4.304, 15.271, 19.879], [-4.277, 17.451, 21.414], [-2.45, 16.345, 18.266], [5.083, 5.524, 19.817], [5.072, 7.692, 21.368], [6.956, 6.614, 18.244], [3.2, 8.78, 19.81], [3.164, 10.936, 21.388], [5.069, 9.897, 18.274], [1.319, 12.038, 19.802], [1.298, 14.189, 21.389], [3.221, 13.152, 18.302], [-0.553, 15.284, 19.811], [-0.549, 17.45, 21.368], [1.354, 16.371, 18.274], [8.836, 5.536, 19.82], [8.834, 7.703, 21.369], [10.741, 6.602, 18.268], [6.948, 8.779, 19.822], [6.943, 10.919, 21.422], [8.814, 9.885, 18.27], [5.066, 12.035, 19.891], [5.05, 14.192, 21.473], [6.94, 13.141, 18.366], [3.2, 15.296, 19.893], [3.186, 17.48, 21.42], [5.11, 16.362, 18.365], [12.598, 5.537, 19.882], [12.596, 7.732, 21.382], [14.485, 6.578, 18.29], [10.71, 8.78, 19.807], [10.734, 10.931, 21.383], [12.585, 9.856, 18.222], [8.823, 12.023, 19.887], [8.858, 14.177, 21.467], [10.669, 13.112, 18.292], [6.957, 15.282, 19.961], [6.966, 17.482, 21.466], [8.815, 16.338, 18.358], [0.016, -0.002, 14.846], [4.057, 1.023, 14.87], [1.15, 4.019, 14.849], [-1.759, 7.005, 14.871], [-4.62, 10.009, 14.874], [8.087, 1.999, 14.872], [5.202, 5.017, 14.863], [2.31, 8.001, 14.874], [-0.577, 11.004, 14.894], [12.116, 2.991, 14.848], [9.224, 5.998, 14.864], [6.367, 8.992, 14.862], [3.478, 11.982, 14.867], [1.74, 1.675, 13.544], [5.78, 2.674, 13.546], [2.888, 5.676, 13.54], [-0.006, 8.672, 13.567], [-2.883, 11.677, 13.566], [9.812, 3.665, 13.54], [6.931, 6.669, 13.531], [4.047, 9.663, 13.547], [1.157, 12.666, 13.565], [-1.165, 4.672, 13.544], [-4.052, 7.672, 13.549], [8.093, 10.669, 13.541], [12.709, 0.659, 13.543], [-0.578, 2.336, 12.26], [3.473, 3.344, 12.256], [0.57, 6.344, 12.266], [-2.314, 9.343, 12.277], [-5.187, 12.342, 12.266], [7.508, 4.336, 12.248], [4.622, 7.335, 12.248], [1.73, 10.331, 12.276], [6.36, 0.334, 12.275], [11.54, 5.34, 12.258], [8.663, 8.337, 12.25], [5.779, 11.328, 12.257], [10.393, 1.324, 12.265], [0.0, 0.0, 9.78], [4.043, 1.0, 9.78], [1.155, 4.002, 9.78], [-1.733, 7.003, 9.78], [-4.621, 10.004, 9.78], [8.086, 2.001, 9.78], [5.198, 5.002, 9.78], [2.31, 8.004, 9.78], [-0.578, 11.005, 9.78], [12.13, 3.001, 9.78], [9.242, 6.003, 9.78], [6.354, 9.004, 9.78], [3.466, 12.005, 9.78], [1.733, 1.667, 8.49], [5.776, 2.668, 8.49], [2.888, 5.669, 8.49], [0.0, 8.671, 8.49], [-2.888, 11.672, 8.49], [9.819, 3.668, 8.49], [6.931, 6.67, 8.49], [4.043, 9.671, 8.49], [1.155, 12.672, 8.49], [-1.155, 4.669, 8.49], [-4.043, 7.67, 8.49], [8.086, 10.672, 8.49], [12.707, 0.667, 8.49], [-0.578, 2.334, 7.171], [3.466, 3.335, 7.171], [0.578, 6.336, 7.171], [-2.31, 9.338, 7.171], [-5.198, 12.339, 7.171], [7.509, 4.335, 7.171], [4.621, 7.337, 7.171], [1.733, 10.338, 7.171], [6.354, 0.334, 7.171], [11.552, 5.336, 7.171], [8.664, 8.337, 7.171], [5.776, 11.338, 7.171], [10.397, 1.334, 7.171]]}}], "notes_on_the_results": {"notes": ["in the slab's own method the sheet's conduction edge lies at +0.06 eV from the Fermi level, so with 0.1 eV of smearing electrons enter that band and hold the Fermi level there; the electron barrier uses HSE06's edge with its spin–orbit shift, which lies at +0.17 eV from that one"]}, "run_times": ["starting structure from the learned potential PET-MAD, 2 runs (111 to 126 atoms): 27 to 29 s each on 16 vCPUs (AMD EPYC, Intel Xeon).", "r²SCAN+rVV10 relaxation in our DFT code, 2 runs (111 to 126 atoms): 981 to 1,293 s each on 60 vCPUs (AMD EPYC).", "r²SCAN+rVV10 single point in our DFT code, 2 runs (111 to 126 atoms): 233 to 333 s each on 60 vCPUs (AMD EPYC).", "r²SCAN+rVV10 single points on the whole and its two parts in our DFT code, 2 runs (111 to 126 atoms): 626 to 933 s each on 60 vCPUs (Intel Xeon)."]}